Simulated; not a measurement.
{"subject": "Segregation of Mn in place of Cu to the coincidence interface of Al-terminated θ-CuAl2(001) with two sheets of graphene", "series": ["Guests in place of Cu at the coincidence interface of Al-terminated θ-CuAl2(001) with two sheets of graphene, in which the guest changes", "Mn in place of Cu at the interfaces of CuAl2 (θ phase), in which the other material or the faces that meet changes"], "method": "Plane-wave PAW r²SCAN+rVV10, at a cutoff of 480 eV, with no spin–orbit coupling, zero-point energy or entropy. The periodic cell has 170 sites and one guest for every 1.08 nm² of the interface, 8.5 Å from its images. Its size is fixed, and its second interface, whose atoms are held, is 13.3 Å away across the CuAl2. The learned potential PET-OMAT proposed forms at the interface from 32 starts. r²SCAN+rVV10 relaxed 3 of those forms, mostly the likeliest to be lowest. The perfect crystal, in a cell of 96 sites, was searched likewise. Throughout, the perfect crystal included, the guest replaces one Cu atom. It may prefer another sort of site, which isn't compared here. A guest beside a vacancy wasn't tried, and a large one may lie lower there. Nor was it tried on the sites of the C or inside that, where it may lie lower. Relaxations ran to 0.015 eV/Å, looser than the program's default, on 5 k-points with a Gaussian smearing of 0.25 eV. Each energy is a single point on 27 k-points, at a smearing of 0.15 eV, with a search for lower electronic states, extrapolated to no smearing. In those the program solves a few k-points and interpolates to the rest, which isn't its default, and the search's trials take a coarser mesh. The other cells' meshes are about as dense. The other methods are such single points on r²SCAN+rVV10's lowest structures, scaled to their own volume of CuAl2: rev-vdW-DF2 (390 eV, lengths × 1.0121) and RPBE+D4 (390 eV, lengths × 0.9952). Neighbours are an element's atoms up to 1.25 times as far as its nearest. A segregation energy is a form's energy less that of the guest's lowest form in the perfect crystal, so a negative one means that the interface binds it. Whether the guest would dissolve or precipitate isn't tested.", "known_errors": "In our tests on 6 cases at interfaces, twice the area moved the lowest segregation energy by 0.04 eV on average (8% of the mean size, and at most 0.11 eV), and the change in the work of separation by 0.07 eV on average (8% of the mean size, and at most 0.18 eV). Harder searches on other potentials found a form over 0.05 eV lower, in the bulk or at the interface, in none of 20 random cases, and on the faces in 4 of 20. None of those tests had a compound wire or SiO2. ", "lab_check": "Too few measurements could be compared to pass or fail our segregation energies at interfaces. Against the only one, a loosely measured enthalpy at Al's interface with Al₂O₃, r²SCAN bound the guest too weakly, by 57% of the measured size.", "clean_interface": {"method": "r²SCAN+rVV10", "surface_cells_of_wire_and_partner": [3, 20], "angle_between_their_shortest_lattice_vectors_deg": 15.0, "wire_strain_percent": 0, "partner_principal_strains_percent": [3.5, -0.4], "wire_thickness_A": 13.3, "partner_thickness_A": 6.5, "wire_atoms_in_a_full_layer": 18, "wire_atoms_added_at_the_interface": 0, "wires_outer_layers": [{"atoms": 12, "spacing_from_the_partners_first_layer_A": 3.49}, {"atoms": 6, "spacing_from_the_partners_first_layer_A": 4.45}], "pairs_across_the_interface": {"Al-C": {"shortest_A": 3.5}, "Cu-C": {"shortest_A": 4.48}}, "work_of_separation_J_m2": 0.35, "work_of_parting_one_layer_within_the_wire_J_m2": 2.4, "found_by": "learned potentials' searches over translations and the number of the wire's formula units, with the lowest forms relaxed in r²SCAN+rVV10. The orientation and termination were chosen, and the interface was kept sharp."}, "doubts": ["Some of these results are doubtful; see the notes after them."], "in_the_perfect_crystal": [{"form": "in place of Cu", "r²SCAN+rVV10": {"site_without_the_guest": {"neighbours": "2 Cu at a mean 2.39 Å and 8 Al at a mean 2.55 Å", "Voronoi_volume_A3": 12.0}, "guest_to_neighbours_A": {"Cu": [2.41, 2.41], "Al": [2.55, 2.55, 2.55, 2.56, 2.56, 2.56, 2.56, 2.56]}, "guest_Voronoi_volume_A3": 12.1, "largest_move_of_the_host_A": 0.03, "guest_Bader_charge_e": -1.92, "guest_Hirshfeld_moment_muB": 2.73}, "rev-vdW-DF2": {"guest_Hirshfeld_moment_muB": 2.01}, "RPBE+D4": {"guest_Hirshfeld_moment_muB": 1.86}}], "at_the_interface": [{"form": "in place of Cu, 2.7 Å from the plane", "such_places_per_nm2": 1.86, "r²SCAN+rVV10": {"site_without_the_guest": {"neighbours": "1 Cu at a mean 2.47 Å and 8 Al at a mean 2.54 Å", "Voronoi_volume_A3": 13.6}, "guest_to_neighbours_A": {"Al": [2.49, 2.49, 2.5, 2.51, 2.6, 2.61, 2.61, 2.61], "Cu": [2.5]}, "guest_Voronoi_volume_A3": 14.0, "largest_move_of_the_host_A": 0.2, "guest_Bader_charge_e": -2.04, "guest_Hirshfeld_moment_muB": 2.74, "segregation_energy_eV": 0.25}, "rev-vdW-DF2": {"guest_Hirshfeld_moment_muB": 1.81}, "RPBE+D4": {"guest_Hirshfeld_moment_muB": 1.67}}, {"form": "in place of Cu, 2.7 Å from the plane", "such_places_per_nm2": 1.86, "r²SCAN+rVV10": {"site_without_the_guest": {"neighbours": "1 Cu at a mean 2.45 Å and 8 Al at a mean 2.53 Å", "Voronoi_volume_A3": 13.4}, "guest_to_neighbours_A": {"Al": [2.48, 2.48, 2.49, 2.5, 2.58, 2.6, 2.61, 2.61], "Cu": [2.49]}, "guest_Voronoi_volume_A3": 13.9, "largest_move_of_the_host_A": 0.22, "guest_Bader_charge_e": -2.17, "guest_Hirshfeld_moment_muB": 2.67, "segregation_energy_eV": 0.27}}, {"form": "in place of Cu, 2.7 Å from the plane", "such_places_per_nm2": 1.86, "r²SCAN+rVV10": {"site_without_the_guest": {"neighbours": "1 Cu at a mean 2.45 Å and 8 Al at a mean 2.53 Å", "Voronoi_volume_A3": 13.4}, "guest_to_neighbours_A": {"Al": [2.48, 2.48, 2.49, 2.5, 2.59, 2.6, 2.6, 2.61], "Cu": [2.49]}, "guest_Voronoi_volume_A3": 13.9, "largest_move_of_the_host_A": 0.23, "guest_Bader_charge_e": -2.17, "guest_Hirshfeld_moment_muB": 2.67, "segregation_energy_eV": 0.28}}], "lowest_form": {"segregation_energy_eV": {"r²SCAN+rVV10": 0.25, "rev-vdW-DF2": 0.18, "RPBE+D4": 0.06}, "agreement": "The methods agree on the sign. In r²SCAN+rVV10, rev-vdW-DF2 and RPBE+D4 the guest prefers the bulk. They span 0.19 eV, or 76% of the largest."}, "cohesion": {"method": "The cell is parted between its two materials by 13 Å of vacuum, with a dipole correction, and relaxed. The change in the work of separation is the guest's energy on the faces less that in its lowest form at the interface (Rice and Wang's measure), so a positive one strengthens it and a negative one embrittles it. This is ideal brittle parting, with no plasticity, and it matters only as far as the guest gathers there. r²SCAN+rVV10 relaxed 1 of the potential's forms on the faces. The two materials stay joined at the cell's second interface.", "lab_check": "This sort missed its lab check, of the sign of a guest's effect on adhesion. With the guest in the lowest form that counted on either face, r²SCAN (in some cases r²SCAN+rVV10) had the right sign in 12 of 13 cases where it lowers a measured adhesion, and in 6 of 11 where it raises one (3 of 11 before we found values on oxides' faces unsound, and stopped counting them). With the guest kept on the wire's face those were 9 of 13 and 9 of 11. Most of the measurements are loose, and a bare face can be far more reactive than a real one.", "doubts": ["Some of these results are doubtful; see the notes after them."], "with_the_guest_on_the_face_of_the_wire": {"form": "in place of Cu, 0.9 Å beneath the outermost plane of the face of CuAl2", "r²SCAN+rVV10": {"site_without_the_guest": {"neighbours": "1 Cu at a mean 2.45 Å and 8 Al at a mean 2.53 Å", "Voronoi_volume_A3": 13.6}, "guest_to_neighbours_A": {"Al": [2.47, 2.47, 2.5, 2.5, 2.59, 2.59, 2.61, 2.61], "Cu": [2.5]}, "guest_Voronoi_volume_A3": 14.2, "largest_move_of_the_host_A": 0.26, "guest_Bader_charge_e": -2.15, "guest_Hirshfeld_moment_muB": 2.66, "change_in_work_function_eV": 0.07, "segregation_energy_eV": 0.23}, "rev-vdW-DF2": {"guest_Hirshfeld_moment_muB": 1.69}, "RPBE+D4": {"guest_Hirshfeld_moment_muB": 1.54}, "change_in_work_of_separation_eV_per_guest": {"r²SCAN+rVV10": -0.03, "rev-vdW-DF2": -0.04, "RPBE+D4": -0.04}, "at_this_coverage": {"r²SCAN+rVV10": {"J_m2": 0.0, "percent_of_the_clean_work": -1.3}}, "agreement": "In r²SCAN+rVV10, rev-vdW-DF2 and RPBE+D4 the value is within 0.05 eV of zero."}, "with_the_guest_on_the_face_of_the_other_material": "No form there counted, so there's no value, though that parting may be the easier one.", "notes_on_the_results": {"doubts": ["In RPBE+D4, on the faces, the program questioned a state or an energy (dispersion_reference_change)."]}}, "structure": {"about": "The lowest form at the interface, relaxed in r²SCAN+rVV10, in Å, from the guest outwards. The interface is normal to z.", "cell": [[5.99, 5.99, 0.0], [-11.981, 5.99, 0.0], [-0.42, -0.42, 19.72]], "atoms": "Mn 0.00 0.00 0.00; Al -0.87 -2.14 0.91; Al 0.89 2.14 0.91; Cu 0.00 0.00 -2.50; Al -2.18 0.84 0.90; Al 2.18 -0.84 0.90; Al -0.96 2.03 -1.32; Al 0.97 -2.03 -1.32; Al 2.04 0.96 -1.32; Al -2.04 -0.96 -1.32; Al -0.97 4.01 0.90; Cu -2.99 -2.99 -0.07; Al 0.99 -4.02 0.90; Cu -3.01 2.99 -0.09; Cu 3.02 -2.99 -0.08; Al -3.96 0.94 -1.41; Al -0.93 -3.96 -1.42; Al 0.94 3.96 -1.41; Al 3.96 -0.94 -1.41; Al 4.09 1.02 0.94; Al -4.09 -1.02 0.95; Al 0.97 2.02 -3.73; Al -0.98 -2.03 -3.73; Al 2.02 -0.97 -3.74; Al -2.02 0.97 -3.74; C 0.38 0.38 4.40; C -0.62 -0.62 4.40; C 1.77 -0.02 4.40; C -0.03 1.77 4.40; C -0.22 -2.02 4.40; C -2.02 -0.22 4.40; Cu -0.01 -0.01 -4.91; Cu 2.99 2.99 -2.52; Cu -2.98 2.98 -2.54; Cu 2.99 -2.98 -2.54; C 2.18 -1.42 4.39; C -1.42 2.18 4.39; C -2.42 1.17 4.39; C 1.17 -2.42 4.39; C 2.77 0.98 4.40; C 0.98 2.78 4.40; C -3.02 -1.22 4.40; C -1.22 -3.02 4.40; Al -3.94 -0.96 -3.75; Al 3.95 0.95 -3.75; Al -5.06 2.06 0.88; Al 0.96 -3.94 -3.76; Al -0.95 3.95 -3.76; C 2.37 2.37 4.40; Al 5.08 -2.05 0.88; Al -2.05 5.04 -1.42; Al 2.06 -5.04 -1.42; C -2.62 -2.61 4.40; C -1.82 3.57 4.39; C 3.57 -1.82 4.39; Cu -6.02 0.03 -0.15; Cu 6.02 -0.02 -0.16; C 1.58 -3.81 4.39; C -3.82 1.58 4.39; C 4.17 0.58 4.40; C -4.41 -0.82 4.39; C -0.82 4.57 4.39; C 4.57 -0.82 4.40; Al -3.92 5.06 0.85; Al 3.90 -5.08 0.84; Cu 2.99 2.98 -4.93; Cu 3.00 -2.99 -4.94; Cu -2.99 3.00 -4.95; Al 2.03 0.94 -6.11; Al 0.95 -2.05 -6.12; Al -2.06 -0.97 -6.11; Al -0.95 2.03 -6.13; Cu -6.00 0.01 -2.58; Cu 6.01 -0.01 -2.58; Al -5.04 3.93 -1.41; C 0.57 -4.82 4.39; Al 5.05 -3.93 -1.40; C -4.82 0.58 4.39; Al -5.02 2.04 -3.76; Al 5.03 -2.03 -3.76; C -3.22 3.97 4.40; C 3.97 -3.21 4.40; C 2.97 -4.22 4.40; C -4.22 2.97 4.40; C 5.17 1.58 4.40; C -5.42 -1.82 4.40; Cu -0.02 -0.03 -7.32; Al 0.94 3.93 -6.12; Al -3.92 0.95 -6.13; Al 3.94 -0.94 -6.13; Al -3.94 5.02 -3.77; Al 3.96 -5.02 -3.77; C 5.96 -1.22 4.40; C -6.21 0.98 4.40; Cu -5.98 0.00 -4.95; Cu 6.00 0.01 -4.96; C -1.06 0.74 7.72; C -0.66 -0.66 7.77; C 5.37 -3.62 4.41; C 0.74 -1.07 7.73; C -0.06 1.74 7.69; C 3.37 -5.61 4.41; C 1.74 -0.06 7.70; C 1.33 1.32 7.71; C -1.67 -1.67 7.71; C -2.46 1.13 7.71; C 1.13 -2.46 7.71; C 6.37 -2.61 4.41; Al 5.04 2.05 -6.13; Al 2.06 -5.03 -6.13; Al -2.04 5.05 -6.13; C 6.97 -0.22 4.40; C -0.46 3.13 7.69; C 3.13 -0.47 7.69; C -1.26 -3.06 7.69; C -3.06 -1.26 7.70; C 0.14 -3.46 7.69; C -3.46 0.13 7.69; C 2.34 2.33 7.77; Cu 2.97 2.97 -7.33; C -7.21 -0.02 4.40; Cu -2.98 3.01 -7.35; Cu 3.01 -2.98 -7.34; C -2.86 2.53 7.76; C 2.53 -2.86 7.77; C -1.85 3.54 7.71; C 3.54 -1.85 7.71; Al 0.91 2.00 -8.45; Al 2.02 -0.96 -8.46; Al -2.07 0.94 -8.46; C 4.13 0.54 7.71; Al -1.00 -2.09 -8.45; C 3.74 1.93 7.72; Al 5.05 -3.93 -6.13; Al -5.03 3.95 -6.14; C -4.06 -2.26 7.73; C -4.85 0.54 7.71; C 0.55 -4.85 7.71; C -4.26 2.93 7.74; C 2.94 -4.26 7.75; Al 3.94 0.93 -8.46; Al 0.98 -3.92 -8.46; Al -3.95 -0.98 -8.46; Al -0.92 3.97 -8.46; C 4.93 -2.27 7.70; C -2.26 4.92 7.71; Cu -5.97 0.01 -7.34; C 8.36 -0.62 4.40; Cu 6.00 0.02 -7.34; C -5.26 1.93 7.70; C 5.53 0.14 7.76; C 1.93 -5.26 7.71; C -5.45 -1.87 7.71; Cu -0.08 -0.08 -9.70; C -5.85 -0.47 7.77; C 5.93 -1.27 7.74; C -4.65 4.33 7.70; C -3.65 5.33 7.69; Al -5.01 2.07 -8.46; Al 5.06 -2.02 -8.46; C -6.65 2.33 7.69; Cu 2.91 2.91 -9.70; Cu -2.94 3.03 -9.71; Cu 3.04 -2.95 -9.72; Al -3.91 5.07 -8.46; C -7.25 -0.06 7.75; C -7.65 1.33 7.72; Cu -5.94 0.04 -9.72; Cu 6.03 0.05 -9.71; Al -8.00 0.98 -8.47"}, "notes_on_the_results": {"doubts": ["In RPBE+D4, at the interface, the program questioned a state or an energy (dispersion_reference_change)."]}, "run_times": ["r²SCAN+rVV10 stresses of the perfect crystal, for its lattice, in the DFT code (6 atoms): 122 s on 16 vCPUs (AMD EPYC).", "relaxations with the learned potential PET-OMAT, which propose the guest's sites, 3 runs (96 to 170 atoms): 51 to 300 s each on 16 vCPUs (AMD EPYC, Intel Xeon).", "r²SCAN+rVV10 relaxation, 9 runs (96 to 170 atoms): 221 to 3,201 s each on 8 vCPUs (AMD EPYC 9755, Intel Xeon).", "r²SCAN+rVV10 single point, with a search for lower electronic states, in the DFT code (96 atoms): 738 s on 8 vCPUs (Intel Xeon).", "r²SCAN+rVV10 single point, with a search for lower electronic states, in the DFT code, 3 runs (96 to 170 atoms): 160 to 1,009 s each on 16 vCPUs (AMD EPYC, AMD EPYC 9755, Intel Xeon 6975P-C).", "rev-vdW-DF2 stresses of the perfect crystal, for its lattice, in the DFT code (6 atoms): 88 s on 16 vCPUs (AMD EPYC).", "rev-vdW-DF2 single point, with a search for lower electronic states, in the DFT code, 3 runs (96 to 170 atoms): 146 to 370 s each on 16 vCPUs (AMD EPYC, Intel Xeon).", "rev-vdW-DF2 single point, with a search for lower electronic states, in the DFT code (96 atoms): 216 s on 8 vCPUs (AMD EPYC 9755).", "RPBE+D4 stresses of the perfect crystal, for its lattice, in the DFT code (6 atoms): 64 s on 16 vCPUs (AMD EPYC).", "RPBE+D4 single point, with a search for lower electronic states, in the DFT code, 3 runs (96 to 170 atoms): 161 to 468 s each on 16 vCPUs (AMD EPYC 9755, Intel Xeon).", "RPBE+D4 single point, with a search for lower electronic states, in the DFT code (96 atoms): 213 s on 8 vCPUs (AMD EPYC 9755).", "r²SCAN+rVV10 single point, with a search for lower electronic states, in the DFT code, 3 runs (170 atoms): 225 to 391 s each on 32 vCPUs (AMD EPYC, Intel Xeon).", "r²SCAN+rVV10 relaxation (170 atoms): 1,052 s on 16 vCPUs (Intel Xeon).", "r²SCAN+rVV10 single point, with a search for lower electronic states, in the DFT code (170 atoms): 38 s on one H100.", "rev-vdW-DF2 single point, with a search for lower electronic states, in the DFT code, 2 runs (170 atoms): 26 to 36 s each on one H100.", "RPBE+D4 single point, with a search for lower electronic states, in the DFT code, 2 runs (170 atoms): 29 to 56 s each on one H100."]}